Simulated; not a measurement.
{"formula": "C5H9N2O4P", "space_group": "P2_1", "property": "band gap", "method": {"name": "HSE06, without phonons or spin–orbit coupling, but for the values that name the coupling", "program": "dft", "known_error": "In our tests on crystals of molecules or rare-gas atoms, HSE06's gap was 2 to 4.6 eV narrower than our G₀W₀'s and 3.8 narrower than one measured band gap, though 0.3 above one edge of absorption."}, "notes": ["HSE06's band edges were sought on its k-mesh, at points where the ground state's bands lie at or near their edges, and where its own levels pointed to a narrower gap. So a place that symmetry doesn't fix is usually taken from those bands, and is only rough.", "Coordinates of k are in the reciprocal axes of the conventional cell."], "structure": {"cell": {"a": 8.894, "b": 4.492, "c": 9.942, "beta": 101.01}, "sites": [["C", "2a", 0.1254, 0, 0.3743], ["C", "2a", 0.1636, 0.0733, 0.2468], ["C", "2a", 0.2055, 0.1266, 0.492], ["C", "2a", 0.324, 0.3318, 0.4872], ["C", "2a", 0.3574, 0.3981, 0.3621], ["H", "2a", 0.0029, 0.8186, 0.1274], ["H", "2a", 0.0339, 0.842, 0.3754], ["H", "2a", 0.1334, -0.0033, 0.0399], ["H", "2a", 0.1788, 0.0643, 0.5901], ["H", "2a", 0.2155, 0.8378, 0.8119], ["H", "2a", 0.3032, 0.3422, 0.1527], ["H", "2a", 0.3851, 0.4379, 0.5791], ["H", "2a", 0.4456, 0.5525, 0.346], ["H", "2a", 0.4755, 0.6813, 0.1051], ["P", "2a", 0.2987, 0.39, 0.8767], ["O", "2a", 0.1836, 0.136, 0.8682], ["O", "2a", 0.2305, 0.6343, 0.7704], ["O", "2a", 0.3407, 0.5158, 0.0203], ["O", "2a", 0.4453, 0.2848, 0.8232], ["N", "2a", 0.0939, 0.9573, 0.128], ["N", "2a", 0.2785, 0.2711, 0.2468]], "relaxed_in": "r²SCAN+rVV10", "starting_structure": "a measured one from the Crystallography Open Database"}, "values": {"band_gap_eV": 4.08, "gap_type": "indirect, but nearly direct", "valence_top_at": "zone-boundary point k = (0, 0.5, 0)", "conduction_bottom_at": "near k = (0.03, 0.39, −0.46)", "least_direct_gap_eV": 4.1, "least_direct_gap_at": "near k = (0.04, 0.42, −0.5)", "band_gap_with_spin_orbit_eV": 4.08}, "ground_state": {"method": "r²SCAN+rVV10", "program": "dft", "energy_above_hull_meV_per_atom": 138, "band_gap_eV": 3.28, "magnetic_order": "none"}, "notes_on_the_results": {"notes": ["Spin–orbit coupling doesn't change the gap in r²SCAN on this structure, and so is taken not to change HSE06's."]}, "run_times": {"this_property": ["HSE06 single point with band energies (42 atoms, 18 k-points, bands at 8 k-points): 33 s on 16 vCPUs (AMD EPYC).", "r²SCAN single point (42 atoms, 30 k-points): 18 s on 4 vCPUs (AMD EPYC).", "r²SCAN single point (42 atoms, 100 k-points): 15 s on 16 vCPUs (AMD EPYC).", "r²SCAN single point with band energies, 2 runs (42 atoms, 30 k-points): 13 s (bands at 22 k-points) and 24 s (bands at 70 k-points) on 16 vCPUs (AMD EPYC).", "r²SCAN+SOC single point with band energies (42 atoms, 30 k-points, with a search for the band edges over many further k-points): 1.7 min on 16 vCPUs (AMD EPYC).", "Together these used 52 vCPU-minutes.", "Of these, the runs added for a study of the band edges with spin–orbit coupling (methods run: r²SCAN, r²SCAN+SOC) used 43 vCPU-minutes.", "A calculation may also rest on runs that weren't added for it."]}}